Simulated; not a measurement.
{"formula": "LiCoGe", "space_group": "P4/nmm", "property": "electric field gradients and quadrupole couplings", "method": {"name": "r²SCAN", "program": "dft", "known_error": "In our tests on 74 crystals, 83 quadrupole couplings of various elements lay typically 10% from the measured ones, and within 25% four times in five, though small ones can be far off."}, "notes": ["The gradients are for atoms at rest. Vzz is the tensor's principal value of largest size. A coupling is the size of eQVzz/h, for the isotope's tabulated quadrupole moment Q (Stone, IAEA, INDC(NDS)-0833, 2021)."], "caution": "Some of these results are doubtful; see the notes after them.", "values": {"sites": {"Li": {"Vzz_1e21_V_per_m2": -0.08, "asymmetry": 0.0, "isotope": "7Li", "quadrupole_coupling_size_MHz": 0.077, "highest_NQR_line_MHz": 0.038}, "Co": {"Vzz_1e21_V_per_m2": 0.68, "asymmetry": 0.0, "Vzz_axis": "along c", "isotope": "59Co", "quadrupole_coupling_size_MHz": 6.91, "highest_NQR_line_MHz": 1.48}, "Ge": {"Vzz_1e21_V_per_m2": 0.37, "asymmetry": 0.0, "isotope": "73Ge", "quadrupole_coupling_size_MHz": 1.75, "highest_NQR_line_MHz": 0.292}}}, "structure": {"origin_choice": 2, "cell": {"a": 3.783, "c": 6.124}, "sites": [["Li", "2c", 0.25, 0.25, 0.3303], ["Co", "2a", 0.75, 0.25, 0], ["Ge", "2c", 0.25, 0.25, 0.7854]], "relaxed_in": "r²SCAN", "starting_structure": "a calculated one from the Alexandria database"}, "ground_state": {"method": "r²SCAN", "program": "dft", "energy_above_hull_meV_per_atom": 0, "magnetic_order": "none"}, "notes_on_the_results": {"notes": ["At Co, a coarser mesh of k-points changes the gradient by 11%.", "By Löwdin's projections, Co's d orbitals hold 8.03 electrons, and dxy + dx²−y² − (dxz + dyz)/2 − dz² is −0.17, with z along the axis of Vzz. These counts move charge from anions to cations, so they compare only between sites with like neighbours, and to about 0.03 electron. A positive imbalance makes Vzz more positive, but uneven p orbitals, which aren't counted, often outweigh it.", "At Li and Ge, a coarser mesh of k-points may change the gradient by up to a quarter, or by 0.04 × 10²¹ V/m² where it is small."]}, "run_times": {"this_property": ["r²SCAN single point with electric field gradients (6 atoms, 4,356 k-points): 11 s on 16 vCPUs (Intel Xeon).", "r²SCAN single point with electric field gradients (6 atoms, 2,016 k-points): 18 s on 4 vCPUs (Intel Xeon).", "r²SCAN single point (6 atoms, 968 k-points): 18 s on 4 vCPUs (Intel Xeon).", "Together these used 5.3 vCPU-minutes."]}}